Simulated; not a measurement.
{"formula": "TlFe(AsO4)2", "space_group": "I-4m2", "property": "altermagnetism and spin splitting", "method": {"name": "r²SCAN+U (U = 2.5 eV on Fe)", "program": "dft", "known_error": "Its classing of a given order agreed with a second analysis for all 137 antiferromagnets in our tests, so it is as sure as the calculated order and structure."}, "notes": ["The values leave out spin–orbit coupling.", "The remaining notes are on the crystal's structure and ground state.", "In our tests on oxides, the gap in r²SCAN with a U missed measured ones by 0.5 eV on average, and was about as often too wide as too narrow.", "r²SCAN+U can choose the wrong magnetic order, or give one to a crystal that really has none."], "values": {"is_altermagnet": false, "largest_spin_moment_within_a_sphere_μB": 4.14}, "structure": {"cell": {"a": 6.809, "c": 6.17}, "sites": [["Tl", "2a", 0, 0, 0], ["Fe", "2c", 0, 0.5, 0.25], ["As", "2b", 0, 0, 0.5], ["As", "2d", 0, 0.5, 0.75], ["O", "8i", 0.1918, 0, 0.6757], ["O", "8i", 0.3222, 0, 0.0596]], "relaxed_in": "r²SCAN+U (U = 2.5 eV on Fe)", "starting_structure": "a calculated one from the Alexandria database"}, "ground_state": {"method": "r²SCAN+U", "program": "dft", "energy_above_hull_meV_per_atom": 91, "magnetic_order": "antiferromagnetic"}, "notes_on_the_results": {"notes": ["In the calculated order, spins are opposed in half of the Fe–Fe pairs at 5.72 Å and in none at 6.17 Å. The real crystal's pattern can be another.", "It isn't an altermagnet, since a translation takes one spin's atoms to the other's, which makes the two spins' bands the same at every k-point. None of the orders that were searched is one."]}}